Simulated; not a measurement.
{"formula": "RhCu7", "space_group": "Fm-3m", "property": "orbital make-up of the electronic states", "method": {"name": "r²SCAN, with Löwdin's projections of the states", "program": "our DFT code", "known_error": "In our tests on 61 crystals, our DFT code and VASP agreed within 0.05 eV on a centre and 1 point on a share nine times in ten, but another choice of orbitals often changes a share by 10 to 60% of itself, and typically moves a centre by 0.1 eV, or by 0.3 for an early metal's d and 0.7 for a metal's p."}, "notes": ["Our DFT code projects the states on free atoms' orbitals, made orthogonal by Löwdin's method, and our own script averages over energy, so counts and shares are approximate.", "A shell's centre is the mean energy of the middle 80% of its filled states, over all its element's atoms, and its marks are the means around their 10% and 90% points. Its count includes its share of the bonds, so a formally empty shell has one too.", "Energies are from the Fermi level, and states are counted down to −12 eV. A shell may have gaps between its marks, so its centre is a mean and needn't be a level. Weight in a distant band can pull a mark far out, and the centre too.", "Densities of states are of both spins, and are converged to about 5%, except beside narrow peaks and in dips. Those at the Fermi level are averaged over about 0.1 eV, so beside a steep edge they take in its tail."], "caution": "Some of these results are doubtful; see the notes after them.", "values": {"filled_shells": {"Rh 4d": {"electrons_per_atom": 8.7, "centre_eV": -2.27, "lower_mark_eV": -4.9, "upper_mark_eV": -0.5}, "Cu 3d": {"electrons_per_atom": 9.8, "centre_eV": -2.76, "lower_mark_eV": -4.3, "upper_mark_eV": -1.4}}, "states_at_the_fermi_level_per_eV_per_atom": 0.46, "mean_states_per_eV_per_atom_in_ranges_from_the_fermi_level": {"−1.5 to 0 eV": 1.07, "−0.3 to 0 eV": 0.52, "0 to 0.3 eV": 0.34, "0 to 1.5 eV": 0.28}, "shares_at_the_fermi_level_percent": {"Cu 3d": 35, "Rh 4d": 22, "the rest": 43}, "states_at_the_fermi_level_per_eV_per_atom_of_its_element": {"Rh 4d": 0.81, "Cu 3d": 0.18}}, "structure": {"cell": {"a": 7.232}, "sites": [["Rh", "4a", 0, 0, 0], ["Cu", "4b", 0.5, 0.5, 0.5], ["Cu", "24d", 0, 0.25, 0.25]], "relaxed_in": "r²SCAN", "starting_structure": "a calculated one from the Alexandria database"}, "ground_state": {"method": "r²SCAN", "program": "our DFT code", "energy_above_hull_meV_per_atom": 2, "magnetic_order": "none"}, "notes_on_the_results": {"notes": ["Within 1.5 eV of the Fermi level the density of states, per eV and atom and averaged over about 0.1 eV, is highest (2.97) at the lower end of that range. Within 1.5 eV of the Fermi level it is lowest (0.20) at +0.80 eV.", "The rest of the states lies in shells that aren't named, such as most elements' outer s, or in no orbital, as between the atoms. At the Fermi level it is so large that the named shells are a poor description. Most metals' empty p shells aren't projected on, so their neighbours' counts and shares take in part of that weight."]}, "run_times": {"this_property": ["Our DFT code, r²SCAN single point with density of states (8 atoms, 9×9×9 k-mesh, 16×16×16 k-mesh for the density of states): 25 s on 4 vCPUs (AMD EPYC)."]}}